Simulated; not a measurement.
{"formula": "RhSi", "space_group": "P2_13", "property": "surface energy and work function", "of": {"face": "(1 0 0)", "termination": "RhSi, with RhSi at 0.89 Å beneath it as cut"}, "method": {"name": "r²SCAN on a slab", "program": "dft", "known_error": "In our r²SCAN tests, work functions were 0.2 eV too low on average and up to 0.7 (37 faces of 16 crystals), and five elements' mean surface energies within 21% of measurement; compounds' are untested."}, "notes": ["The surface stress is rough: in our test on one face of a metal, it went from 0.8 to 1.9 N/m with the mesh and the thickness.", "The cut breaks 27.4 Rh–Si (2.48 to 2.53 Å) and 18.2 Rh–Rh (2.89 Å) bonds per nm², for the two new faces together.", "The slab is bare and stoichiometric. A learned potential (PET-OMat) chose its cut and starting positions, from which r²SCAN relaxed it. A reconstruction may have been missed, and no other thickness was tried.", "The remaining notes are on the crystal's structure and ground state.", "A real form can lie above another if it is made at high pressure or temperature. DFT can also misrank two forms, as r²SCAN puts rutile above anatase, and hcp Co above bcc."], "caution": "The crystal's structure or ground state is in some doubt; see the notes after the results.", "structure": {"cell": {"a": 4.682}, "sites": [["Rh", "4a", 0.0974, 0.0974, 0.0974], ["Si", "4a", 0.408, 0.408, 0.408]], "relaxed_in": "r²SCAN", "starting_structure": "a calculated one from the Materials Project", "slab": {"atoms": 24, "thickness_A": 14.0, "surface_cell": {"a": 4.68, "b": 4.68, "gamma": 90.0}}}, "values": {"surface_energy_J_per_m2": 1.52, "work_function_eV": 4.55, "tensile_surface_stress_averaged_over_directions_N_per_m": 2.3, "outer_atoms_move_out_from_slab_middle_A": {"Si": -0.14, "Rh": -0.13}}, "ground_state": {"method": "r²SCAN", "program": "dft", "energy_above_hull_meV_per_atom": 39, "magnetic_order": "none"}, "notes_on_the_results": {"notes": ["The remaining notes are on the crystal's structure and ground state.", "The crystal lies 39 meV per atom above another structure of this formula, one from the Materials Project in space group Pnma."]}, "run_times": {"this_property": ["The learned potential PET-OMat, first guess at the structure, which DFT may not use (8 atoms): 8 s on 4 vCPUs (Intel Xeon).", "The learned potential PET-OMat, screening and relaxations of candidate slabs, 3 runs (at most 112 atoms): from 45 s (1 face) to 2.2 min (8 faces) on 16 vCPUs (AMD EPYC), summing to 3.9 min.", "r²SCAN relaxation in a fixed cell, 2 runs (cell with vacuum, 5 steps): 1.9 min (32 atoms, 48 k-points) and 2.4 min (24 atoms, 64 k-points) on 4 vCPUs (Intel Xeon).", "r²SCAN relaxation in a fixed cell (40 atoms, 32 k-points, cell with vacuum, 6 steps): 6 s on one H100 GPU.", "r²SCAN single point, 6 runs: from 26 s (8 atoms, 2,016 k-points) to 4.3 min (32 atoms, 108 k-points, cell with vacuum) on 4 vCPUs, summing to 11 min.", "Together these used 2.1 vCPU-hours and 6 s of an H100.", "These runs were for 3 cuts of its faces together."]}}